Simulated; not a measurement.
{"title": "SiI₂ leaving (*Si)SiI₃, on Si(100)-(2×1), with one H on each dimer atom (after 2 HI)", "sort": "elimination of a divalent product", "process": "chemical etching, by neutral molecules or atoms in a vacuum, with no ions, light or solvent", "equation": "(*Si)SiI₃ → *SiI + SiI₂(g)", "notation": "A star marks an atom that is bound to the rest of the solid, a dot a dangling bond, and (g) one molecule or atom in the gas.", "surface": "Si(100)-(2×1), with one H on each dimer atom. On the reacting Si atom, I took the place of H. The surface had already been through (*Si)₂(*SiH)SiI + HI(g) → (*Si)₂SiI₂ + *SiH₂. Then came (*Si)₂SiI₂ + HI(g) → (*Si)SiI₃ + *SiH. Each earlier step gave the lowest such product that a search found, whatever its barrier.", "series": [{"series": "A surface atom hands back one end group and leaves with two (the atom's end groups: I₃; the atom's bonds to the solid: 1; the earlier steps: 2 × HI; the group that moves: I)", "what_changes": "the surface and its site", "here": "Si(100)-(2×1), with one H on each dimer atom; site 1; (*Si)SiI₃"}, {"series": "A surface atom hands back one end group and leaves with two (the surface: Si(100)-(2×1), with one H on each dimer atom; the site: 1; the atom's end groups: X₃; the atom's bonds to the solid: 1; the earlier steps: 2 × HX; the group that moves: X)", "what_changes": "the halogen X", "here": "I"}], "method": {"slab": "The slab was cut from the bulk crystal, with 7 atomic layers and an H-capped back. The lowest 2 layers and their H are held. For this record DFT relaxed all but the 32 held atoms of the slab's 84 (Si₅₆H₂₅I₃), in a periodic cell of 10.87 by 10.87 Å at 90° (1.18 nm²) that is 27.5 Å high. The cell's sides and the held atoms' places were set beforehand, with our DFT code, another plane-wave PAW code.", "dft": "Plane-wave PAW DFT in VASP 6.6.1, with a cutoff of 500 eV, a 2×2 mesh of k-points shifted from Γ by 0.5 and 0.5 of a step, Gaussian smearing of 0.01 eV and a dipole correction. Each gas is one molecule in a box, at the same cutoff. The PAW datasets are VASP's H_GW, I and Si, whose projectors are applied in real space on slabs. Structures were converged on r²SCAN+rVV10's own forces, to 0.03 eV/Å unless a doubt says otherwise, by our optimiser, in which a learned potential only chooses the next point. Each energy is then a single point from a fresh start, with its total moment held at a whole number. Where a closed shell on a slab had orbitals that polarise easily, or a narrow gap, a start with opposed moments was tried too, and a triplet if that won, if the gap was narrow or, in r²SCAN+rVV10, if one atom had filled and empty levels close together. A molecule with a small gap was tried at other total moments. Other methods began from r²SCAN+rVV10's moments, and on a slab kept an open shell's total. The lowest state is given, and that search can miss a lower one. The values in HSE06-D3(BJ), rev-vdW-DF2 and RPBE are such single points on r²SCAN+rVV10's structures, and not those methods' own minima or saddles. RPBE has no dispersion term, so can put a state that dispersion binds, as it does a large adsorbed molecule, far too high. Short launches in RPBE start each run, seed its spins, and print the charges of r²SCAN+rVV10's orbitals, which they then hold still. Their energies and forces, of which VASP can warn, aren't used. HSE06's exact exchange is on VASP's coarser grid (PRECFOCK = Fast), which by an estimate puts about 1% of such cases off by 0.02 to 0.05 eV, or over 10% of a small value.", "search": "Paths were searched with the potential PET-MAD (PET-MAD-S 1.6, learned from r²SCAN without spin), with D3(BJ) added. From 3 choices of reacting atoms it relaxed 105 poses with the bonds half made, tried to climb from 12 of them to saddles, and drove the bonds from 10 other starts, and found 20 paths, repeats included. 5 of the lowest paths were then tried in DFT. The record gives the lowest, preferring those without side reactions. Each saddle has a negative curvature in DFT, and was followed down on both sides. A lower path, or another reaction altogether, may exist. Beside those counts, a second search from 30 new starts, with another learned potential, offered DFT two further paths. The lowest product was also sought by a second search, from new starts.", "zero_point_terms": "They are harmonic, from the vibrations of 9 atoms at and around the reacting bonds, with all the others held. DFT's are from central differences of 0.03 Å, which soften the turning of an X–H, so that a free H₂'s or HF's reads up to about 200i cm⁻¹. "}, "known_errors": ["Against seven measured activation energies of eliminations from silanes, halodisilanes and germanes in the gas, r²SCAN+rVV10 with zero-point terms was off by 0.18 eV on average (8%), and missed our mark on the changes between like reactions (0.28 eV off, or about 100% of their mean size). On those molecules ωB97M-V (7%) and CCSD(T) (5%) met our marks. Taking SiF₂, SiCl₂, GeCl₂ or GeBr₂ out of a whole dimer on a perfect (100) terrace needed about twice the energy that their measured desorption temperatures imply (2.1 eV or 93% more, for an assumed prefactor of 10¹⁴ per second), which missed our mark, so a real face probably loses them by another route. These checks, and any counts of repeated searches, are from calculations in our DFT code, another code. The quickest 26 of 28 steps that were searched afresh in both codes had the same sort of outcome, though in one a search found only a part of the path. Their r²SCAN+rVV10 barriers and other energies differed by a mean 0.018 eV (under 2%), and by at most 0.05 eV but for two reaction energies (0.13 and 0.28 eV), whose searches probably found different products. The other 2 weren't compared.", "In a random 44 steps with a whole barrier, a harder search from another seed moved that by a mean 0.04 eV (3%), and lowered no highest saddle by over 0.05 eV, but in two it found only a barrier 0.3 or 0.5 eV (5 or 48%) higher. Of eight with a partial or stray path, it lowered one by 1.05 eV (75% of those barriers' mean). Of 11 with no barrier, it gave a saddle in one. ", "Energies are electronic ones, extrapolated to no smearing, with no zero-point, thermal or entropy terms and no spin–orbit coupling. They hold for this slab and coverage, and the slab's size wasn't varied for this case.", "A surface that earlier steps prepared may not be in its lowest form. ", "The earlier steps leave the group in a pit, where its neighbours' new atoms can press on it, and its leaving relieves that strain. "], "doubts": ["This is the flat monohydride, whereas a wafer that was last cleaned in HF is rougher and richer in H."], "reacting_bonds": {"mechanism_searched": "The reacting Si atom hands I to the Si atom below it, and leaves.", "site_and_mechanism": "directly", "bonds_to_form": ["Si48–I81"], "bonds_to_break": ["Si49–I81", "Si49–Si48"]}, "outcome": "Two saddles were found on the path. The step's largest rise is from the surface before the step to the products apart.", "values": [{"quantity": "barrier", "definition": "The energy of saddle 1 less that of the surface before the step. It's the path's largest rise from a minimum to a later saddle. Each method takes its own largest such value, among the sound states that it calculated, so in rev-vdW-DF2 it's from the surface before the step to saddle 2.", "eV": {"r²SCAN+rVV10": 1.29, "HSE06-D3(BJ)": 1.22, "rev-vdW-DF2": 1.03, "RPBE": 1.13}, "agreement": "The slab's 3 methods with dispersion span 0.26 eV, or 20% of r²SCAN+rVV10's value.", "zero_point_term_to_add_eV": {"r²SCAN+rVV10": -0.03}}, {"quantity": "reverse barrier", "definition": "The energy of saddle 1 less that of the path's end. It's the largest such rise on the way back from the path's end. Each method takes its own largest such value, among the sound states that it calculated, so in rev-vdW-DF2 it's from the path's end to saddle 2.", "eV": {"r²SCAN+rVV10": 0.42, "HSE06-D3(BJ)": 0.24, "rev-vdW-DF2": 0.32, "RPBE": 0.74}, "agreement": "The slab's 3 methods with dispersion span 0.18 eV, or 43% of r²SCAN+rVV10's value.", "zero_point_term_to_add_eV": {"r²SCAN+rVV10": -0.01}}, {"quantity": "largest rise", "definition": "Each method's own largest rise from one state to a later one, between the reactants and the products, among the states that it calculated. In r²SCAN+rVV10 it's from the surface before the step to the products apart.", "eV": {"r²SCAN+rVV10": 1.52, "HSE06-D3(BJ)": 1.88, "rev-vdW-DF2": 1.37, "RPBE": 1.13}, "agreement": "The slab's 3 methods with dispersion span 0.51 eV, or 34% of r²SCAN+rVV10's value.", "zero_point_term_to_add_eV": {"r²SCAN+rVV10": -0.04}}, {"quantity": "reaction energy", "definition": "The energy of the products apart less that of the surface before the step. It's negative where the step releases energy. The surface after was relaxed from this path's end, and may not be in its lowest form.", "eV": {"r²SCAN+rVV10": 1.52, "HSE06-D3(BJ)": 1.88, "rev-vdW-DF2": 1.37, "RPBE": 0.21}, "agreement": "The slab's 3 methods with dispersion agree on the sign, and span 0.51 eV, or 34% of r²SCAN+rVV10's value. RPBE, without dispersion, has the same sign as r²SCAN+rVV10.", "zero_point_term_to_add_eV": {"r²SCAN+rVV10": -0.04}}, {"quantity": "reaction energy before anything leaves", "definition": "The energy of the path's end less that of the surface before the step.", "eV": {"r²SCAN+rVV10": 0.87, "HSE06-D3(BJ)": 0.97, "rev-vdW-DF2": 0.71, "RPBE": 0.39}, "agreement": "The slab's 3 methods with dispersion agree on the sign, and span 0.26 eV, or 30% of r²SCAN+rVV10's value. RPBE, without dispersion, has the same sign as r²SCAN+rVV10.", "zero_point_term_to_add_eV": {"r²SCAN+rVV10": -0.02}}, {"quantity": "desorption energy of what leaves", "definition": "The energy of the products apart less that of the path's end. It includes the surface's relaxation afterwards, and no barrier to it was searched for.", "eV": {"r²SCAN+rVV10": 0.65, "HSE06-D3(BJ)": 0.91, "rev-vdW-DF2": 0.67, "RPBE": -0.17}, "agreement": "The slab's 3 methods with dispersion agree on the sign, and span 0.26 eV, or 40% of r²SCAN+rVV10's value. RPBE, without dispersion, has the opposite sign to r²SCAN+rVV10.", "zero_point_term_to_add_eV": {"r²SCAN+rVV10": -0.02}}], "rate_constants": {"about": "log₁₀ of rates in s⁻¹ over one saddle at one site, by harmonic transition-state theory. Each takes its method's energies, and r²SCAN+rVV10's quantum vibrations of the atoms that the zero-point terms cover, with those under 50 cm⁻¹ raised to that. The spread is that of the methods with dispersion. It isn't the whole error, since tunnelling, other paths, anharmonic motion and the other atoms' entropy are left out. None is given where a barrier is too low for the theory, or from a molecule that the method binds by under 3kT. They haven't been checked against measurements, and aren't rates of growth or etching.", "tables": [{"of": "From the surface before the step over saddle 1. The products lie above this saddle, so the whole step can be far slower.", "rates": [{"celsius": 25, "log10_per_second": {"r²SCAN+rVV10": -8.4, "HSE06-D3(BJ)": -7.2, "rev-vdW-DF2": -3.8, "RPBE": -5.8}, "spread_in_decades": 4.6}, {"celsius": 250, "log10_per_second": {"r²SCAN+rVV10": 0.9, "HSE06-D3(BJ)": 1.6, "rev-vdW-DF2": 3.5, "RPBE": 2.4}, "spread_in_decades": 2.6}, {"celsius": 600, "log10_per_second": {"r²SCAN+rVV10": 5.8, "HSE06-D3(BJ)": 6.2, "rev-vdW-DF2": 7.4, "RPBE": 6.7}, "spread_in_decades": 1.6}]}, {"of": "Backwards from the path's end over saddle 1.", "rates": [{"celsius": 25, "log10_per_second": {"r²SCAN+rVV10": 5.5, "HSE06-D3(BJ)": 8.4, "rev-vdW-DF2": 7.4, "RPBE": null}, "spread_in_decades": 2.9}, {"celsius": 250, "log10_per_second": {"r²SCAN+rVV10": 8.5, "HSE06-D3(BJ)": 10.2, "rev-vdW-DF2": 9.6, "RPBE": null}, "spread_in_decades": 1.7}, {"celsius": 600, "log10_per_second": {"r²SCAN+rVV10": 10.1, "HSE06-D3(BJ)": 11.1, "rev-vdW-DF2": 10.7, "RPBE": null}, "spread_in_decades": 1.0}]}]}, "notes": ["A separate search over sites and conformers found no product of this equation alone that lies more than 0.05 eV below this path's."], "states": {"about": "All of these are r²SCAN+rVV10's, unless a key names another method. An atom's number is its place in the cell, and a bonded neighbour is any atom within about 1.3 times the sum of the covalent radii, which at a saddle can be a mere contact. Energies count from the surface before the step, with any arriving gas far away. An imaginary wavenumber is from DFT's curvature along a direction that the optimiser's model gave, so its size is roughly a lower limit. Stiff vibrations are the harmonic ones above 1300 cm⁻¹, of the atoms around the reacting bonds alone. A slab's gap and edges are those of the whole thin slab at its k-points, surface states and underside included, so they aren't the material's own. Those points omit Γ, so they can overstate even the slab's gap, and serve only to compare states. Where a molecule has no bound empty level, its LUMO is a state of its box. The dipole is the whole cell's, and is positive where its positive end is on top. Bader's charges are left out where their basins were doubtful, and on a slab with covalent bonds between like atoms, where their signs can mislead. Hirshfeld's are on another scale, and are usually several times smaller. ", "in_order": [{"state": "the surface before the step", "is": "a minimum", "energy_eV": 0.0, "lengths_Å": {"Si48–I81": 4.15, "Si49–I81": 2.49, "Si49–Si48": 2.45}, "stiff_vibrations_per_cm": [2206], "bonded_neighbours_Å": {"Si48": "Si56 2.37, Si36 2.42, Si33 2.42, Si49 2.45", "Si49": "Si48 2.45, I80 2.46, I83 2.48, I81 2.49", "I81": "Si49 2.49"}, "hirshfeld_charges_e": {"Si48": 0.03, "Si49": 0.16, "I81": 0.0}, "gap_eV": {"r²SCAN+rVV10": 1.79, "HSE06-D3(BJ)": 2.22}, "band_edges_from_the_vacuum_eV": {"r²SCAN+rVV10": {"highest_filled": -5.51, "lowest_empty": -3.72}, "HSE06-D3(BJ)": {"highest_filled": -5.77, "lowest_empty": -3.55}}, "dipole_e_Å": -0.11}, {"state": "the path's start", "is": "a minimum", "energy_eV": 0.0, "lengths_Å": {"Si48–I81": 4.15, "Si49–I81": 2.49, "Si49–Si48": 2.45}}, {"state": "saddle 1", "is": "a saddle", "energy_eV": 1.29, "lengths_Å": {"Si48–I81": 2.89, "Si49–I81": 2.71, "Si49–Si48": 3.11}, "angles_deg": {"Si49–I81–Si48": 67, "Si49–Si48–I81": 54}, "stiff_vibrations_per_cm": [2184], "bonded_neighbours_Å": {"Si48": "Si56 2.33, Si36 2.38, Si33 2.40, I81 2.89", "Si49": "I80 2.51, I83 2.55, I81 2.71", "I81": "Si49 2.71, Si48 2.89"}, "hirshfeld_charges_e": {"Si48": 0.09, "Si49": 0.11, "I81": 0.09}, "gap_eV": {"r²SCAN+rVV10": 1.24, "HSE06-D3(BJ)": 1.67}, "dipole_e_Å": -0.33}, {"state": "intermediate 1", "is": "a minimum", "energy_eV": 1.12, "lengths_Å": {"Si48–I81": 2.61, "Si49–I81": 2.93, "Si49–Si48": 3.79}, "other_bonds_since_the_reactants": "Si49–Si54 formed"}, {"state": "saddle 2", "is": "a saddle", "energy_eV": 1.22, "lengths_Å": {"Si48–I81": 2.55, "Si49–I81": 3.49, "Si49–Si48": 4.29}, "angles_deg": {"Si49–I81–Si48": 89, "Si49–Si48–I81": 54}, "stiff_vibrations_per_cm": [2179], "bonded_neighbours_Å": {"Si48": "Si56 2.32, Si36 2.36, Si33 2.41, I81 2.55", "Si49": "H77 1.87, I80 2.53, I83 2.54, Si54 2.87", "I81": "Si48 2.55"}, "hirshfeld_charges_e": {"Si48": 0.07, "Si49": 0.12, "I81": 0.07}, "gap_eV": {"r²SCAN+rVV10": 1.77, "HSE06-D3(BJ)": 2.22}, "dipole_e_Å": -0.42, "other_bonds_since_the_reactants": "Si49–Si54 and Si49–H77 formed"}, {"state": "the path's end", "is": "a minimum", "energy_eV": 0.87, "lengths_Å": {"Si48–I81": 2.55, "Si49–I81": 3.94, "Si49–Si48": 6.2}, "stiff_vibrations_per_cm": [2197], "bonded_neighbours_Å": {"Si48": "Si56 2.34, Si33 2.37, Si36 2.41, I81 2.55", "Si49": "H77 1.83, I80 2.52, I83 2.52", "I81": "Si48 2.55"}, "hirshfeld_charges_e": {"Si48": 0.07, "Si49": 0.15, "I81": 0.02}, "gap_eV": {"r²SCAN+rVV10": 1.76, "HSE06-D3(BJ)": 2.21}, "dipole_e_Å": -0.34, "other_bonds_since_the_reactants": "Si49–H77 formed"}, {"state": "the surface after the step", "is": "a minimum", "lengths_Å": {"Si48–I81": 2.54}, "stiff_vibrations_per_cm": [2181], "bonded_neighbours_Å": {"Si48": "Si56 2.34, Si33 2.37, Si36 2.41, I81 2.54", "I81": "Si48 2.54"}, "hirshfeld_charges_e": {"Si48": 0.07, "I81": 0.01}, "gap_eV": {"r²SCAN+rVV10": 1.83, "HSE06-D3(BJ)": 2.27}, "band_edges_from_the_vacuum_eV": {"r²SCAN+rVV10": {"highest_filled": -5.41, "lowest_empty": -3.57}, "HSE06-D3(BJ)": {"highest_filled": -5.66, "lowest_empty": -3.38}}, "dipole_e_Å": -0.05}, {"state": "the leaving gas", "is": "a molecule of SiI₂", "bonded_neighbours_Å": {"Si49": "I83 2.48, I80 2.48"}, "hirshfeld_charges_e": {"Si49": 0.17}, "homo_lumo_gap_eV": {"r²SCAN+rVV10": 2.46, "HSE06-D3(BJ)": 3.12}}]}, "structures": {"about": "Positions in Å of the reacting groups and the atoms that hold them, with the vacuum along +z. The minima and saddles are r²SCAN+rVV10's. The slab is periodic in its plane, so two bonded atoms may be printed a cell apart.", "the path's start": "Si33 -0.02 5.42 12.58; Si36 2.74 2.81 12.42; Si48 1.31 3.96 13.98; Si49 1.69 4.77 16.27; Si54 -0.54 8.68 14.94; Si56 0.42 1.98 14.94; H77 -0.18 8.37 16.35; I80 -0.60 5.02 17.13; I81 2.69 3.07 17.79; I83 2.71 6.92 16.95", "saddle 1": "Si33 0.00 5.46 12.50; Si36 2.77 2.77 12.38; Si48 1.27 3.92 13.83; Si49 1.01 5.94 16.17; Si54 -0.57 8.67 14.91; Si56 0.36 2.08 14.95; H77 -0.30 8.35 16.34; I80 -0.35 5.26 18.18; I81 2.86 3.96 16.24; I83 2.57 7.70 17.15", "saddle 2": "Si33 0.03 5.45 12.55; Si36 2.76 2.75 12.34; Si48 1.30 3.85 13.82; Si49 0.31 6.81 16.77; Si54 -0.57 8.72 14.81; Si56 0.32 2.05 14.91; H77 -0.24 8.54 16.31; I80 -1.25 7.11 18.74; I81 2.53 4.23 16.02; I83 2.45 7.94 17.55", "the path's end": "Si33 -0.07 5.42 12.45; Si36 2.76 2.85 12.40; Si48 1.18 3.97 13.83; Si49 -0.15 8.22 18.15; Si54 -0.55 8.68 14.86; Si56 0.41 2.07 14.96; H77 -0.15 8.26 16.32; I80 -2.65 7.99 18.39; I81 1.43 5.35 15.96; I83 0.13 10.70 18.45"}, "run_times": ["r²SCAN+rVV10 relaxation in VASP, with the learned potential PET-MAD choosing the steps (80 atoms): 955 s on 16 vCPUs (AMD EPYC).", "r²SCAN+rVV10 single point in VASP, after a rough start in RPBE, 16 runs (80 to 84 atoms): 204 to 1,306 s each on 32 vCPUs (AMD EPYC, Intel Xeon).", "search for the lowest product with the learned potential PET-MAD and D3(BJ), 3 runs (82 to 84 atoms): 174 to 351 s each on 16 vCPUs (AMD EPYC).", "r²SCAN+rVV10 relaxation in VASP, with the learned potential PET-MAD choosing the steps, 10 runs (80 to 84 atoms): 193 to 461 s each on 32 vCPUs (AMD EPYC, Intel Xeon).", "r²SCAN+rVV10 relaxation of a molecule in VASP, with the learned potential PET-MAD choosing the steps, 2 runs (2 to 3 atoms): 52 to 78 s each on 8 vCPUs (AMD EPYC).", "r²SCAN+rVV10 single point of a molecule in VASP, after a rough start in RPBE, 2 runs (2 to 3 atoms): 125 to 237 s each on 8 vCPUs (AMD EPYC).", "relaxations with the learned potential PET-MAD and D3(BJ) (84 atoms): 199 s on 8 vCPUs (AMD EPYC).", "search for the step's paths with the learned potential PET-MAD and D3(BJ) (84 atoms): 2,316 s on 16 vCPUs (AMD EPYC).", "starts for a second search with the learned potential PET-MAD and D3(BJ) (84 atoms): 371 s on 8 vCPUs (AMD EPYC).", "searches for saddles and their ends with a learned potential, and not DFT (84 atoms): 19 s on one shared H100.", "single points on a second search's paths with the learned potential PET-MAD and D3(BJ) (84 atoms): 49 s on 4 vCPUs (AMD EPYC).", "r²SCAN+rVV10 search for saddles and their ends in VASP, with the learned potential PET-MAD choosing the steps (84 atoms): 7,874 s on 32 vCPUs (AMD EPYC).", "first guesses at the step's saddles with the learned potential PET-MAD and D3(BJ) (84 atoms): 306 s on 16 vCPUs (AMD EPYC).", "relaxations with a learned potential, and not DFT (81 atoms): 8 s on one shared H100.", "checks of the proposed structures with the learned potential PET-MAD and D3(BJ) (84 atoms): 26 s on 8 vCPUs (AMD EPYC).", "rev-vdW-DF2 single point of a molecule in VASP, after a rough start in RPBE (3 atoms): 124 s on 8 vCPUs (Intel Xeon).", "RPBE single point of a molecule in VASP, after a rough start in RPBE (3 atoms): 75 s on 8 vCPUs (Intel Xeon).", "HSE06-D3(BJ) single point of a molecule in VASP, after a rough start in RPBE (3 atoms): 96 s on 8 vCPUs (AMD EPYC).", "rev-vdW-DF2 single point in VASP, after a rough start in RPBE, 5 runs (81 to 84 atoms): 137 to 800 s each on 16 vCPUs (AMD EPYC, Intel Xeon).", "RPBE single point in VASP, after a rough start in RPBE, 5 runs (81 to 84 atoms): 136 to 440 s each on 16 vCPUs (AMD EPYC, Intel Xeon).", "HSE06-D3(BJ) single point in VASP, after a rough start in RPBE, 5 runs (81 to 84 atoms): 594 to 1,146 s each on 32 vCPUs (AMD EPYC, Intel Xeon).", "r²SCAN+rVV10 force constants by finite differences in VASP, 5 runs (81 to 84 atoms): 2,601 to 4,959 s each on 32 vCPUs (AMD EPYC).", "r²SCAN+rVV10 force constants by finite differences in VASP (3 atoms): 827 s on 8 vCPUs (AMD EPYC)."]}